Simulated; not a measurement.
{"formula": "PbCrPaO6", "space_group": "P312", "property": "band gap", "method": {"name": "HSE06, without phonons or spin–orbit coupling, but for the values that name the coupling", "program": "dft", "known_error": "In our tests on 44 magnetic insulators of 3d metals, HSE06 missed the measured gap, mostly an edge of absorption, by 0.7 eV on average, and was usually too wide."}, "notes": ["Whether the gap is direct is judged in the zone of the magnetic cell, which is twice as large as the crystal's primitive cell and folds its bands.", "Excitations within a partly filled d shell can absorb light far below this gap.", "That is with the moments along c, and is only an estimate, since a magnet's band edges may be other states in the two methods.", "The remaining notes are on the crystal's structure and ground state.", "Few compounds of Pa have been made, so a missing competing phase is likelier than usual.", "r²SCAN can choose the wrong magnetic order, or give one to a crystal that really has none."], "values": {"band_gap_eV": 2.86, "gap_type": "indirect", "least_direct_gap_eV": 3.15, "band_gap_with_spin_orbit_eV": 2.89}, "structure": {"cell": {"a": 5.294, "c": 4.787}, "sites": [["Pb", "1a", 0, 0, 0], ["Cr", "1c", "1/3", "2/3", 0], ["Pa", "1f", "2/3", "1/3", 0.5], ["O", "6l", 0.0188, 0.3586, 0.2353]], "relaxed_in": "r²SCAN", "starting_structure": "a calculated one from the Alexandria database"}, "ground_state": {"method": "r²SCAN", "program": "dft", "energy_above_hull_meV_per_atom": 175, "band_gap_eV": 1.3, "band_gap_with_spin_orbit_eV": 1.33, "magnetic_order": "antiferromagnetic"}, "notes_on_the_results": {"notes": ["The gap with spin–orbit coupling is HSE06's, plus the 0.03 eV that the coupling adds to the gap in r²SCAN on this structure."]}, "run_times": {"this_property": ["HSE06 single point (18 atoms, 32 k-points, spin-polarised): 3.8 min on 16 vCPUs (Intel Xeon)."]}}